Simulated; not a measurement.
{"formula": "Sr6SeS5", "space_group": "C2/m", "property": "point defect", "of": {"defect": "Se on S's site", "site": ["S", "4g", 0, 0.3333, 0]}, "method": {"name": "r²SCAN+rVV10 supercell at one k-point, searched from several starting structures in PBEsol, corrected for its size, and set against HSE06's band edges", "program": "VASP 6.6.1, with our DFT code for the band edges and the permittivity, and pydefect 0.10.1 for the correction", "known_error": "This sort of defect wasn't checked systematically, but donors' levels deeper than 0.1 eV were 0.4 eV from measured ones on average, and anion vacancies' 0.6 eV, and localised holes were up to 0.8 eV too deep; formation energies were 0.5 eV off for Schottky and Frenkel pairs, nearly all in halides, and a like calculation of neutral oxygen vacancies was 0.8 eV off."}, "notes": ["The remaining notes are on the crystal's structure and ground state.", "The gap in r²SCAN+rVV10 is typically 20 to 30% too narrow, by our tests."], "caution": "Some of these results are doubtful; see the notes after them.", "structure": {"cell": {"a": 7.416, "b": 12.844, "c": 7.414, "beta": 109.48}, "sites": [["Sr", "4i", 0.2543, 0, 0.7466], ["Sr", "8j", 0.2464, 0.3306, 0.7477], ["Se", "2a", 0, 0, 0], ["S", "2d", 0, 0.5, 0.5], ["S", "4g", 0, 0.3333, 0], ["S", "4h", 0, 0.1659, 0.5]], "relaxed_in": "r²SCAN+rVV10", "starting_structure": "a calculated one from the Alexandria database"}, "values": {"host_band_gap_eV": 3.35, "stable_charges": [1, 0], "transition_levels": [{"charges": "+1/0", "above_valence_band_eV": 0.04, "below_conduction_band_eV": 3.31}], "formation_energy_with_fermi_level_at_valence_band_top_eV": {"+1": -0.02, "0": 0.03}, "formation_energy_with_fermi_level_in_mid_gap_eV": 0.03, "growth_for_these_energies": {"favours_the_defect": "most", "chemical_potentials_from_elements_at_0_K_eV": {"Se": 0.0, "S": -0.2}, "in_equilibrium_with": ["solid SrS from the Materials Project", "solid SrSe from the Materials Project"]}, "unpaired_electrons": {"+1": 1, "0": 0}}, "ground_state": {"method": "r²SCAN+rVV10", "program": "our DFT code", "energy_above_hull_meV_per_atom": 4, "magnetic_order": "none"}, "notes_on_the_results": {"notes": ["Charges from +2 to −2 were calculated, in a supercell of 48 atoms whose images lie 11.3 Å apart. There, at one mean-value k-point, away from Γ, VASP relaxed 18 defect structures with PBEsol, and then, with r²SCAN+rVV10, the best at each charge that the defect held. A relaxation stops, often at its first step in the second functional, once it is predicted to gain under 4 meV more in the first or 8 meV in the second, and that gain is counted. One that runs out of steps may have up to 50 meV left. The size correction (after Kumagai and Oba) uses a static permittivity of 10.3. Of three sites it is on the one that is lowest at a charge of 0, by 0.01 and 0.01 eV in PBEsol. Its other charges were started only there, and on another site its levels may differ.", "Aligned by the mean electrostatic potential, HSE06's valence-band top lies 0.38 eV below r²SCAN+rVV10's, and its conduction-band bottom 0.21 eV above r²SCAN+rVV10's, whose gap is 2.76 eV with the supercell's settings. Unless it is said below, a deep level stays put while those edges move, so its depth changes by that edge's shift.", "At the level (+1/0) the hole is localised on a pair of Se that were 4.28 Å apart, though it is at the point of spreading. Its energy is taken from the orbital that it empties, in the distorted cell with that orbital filled, since r²SCAN would spread it out, and moves with the valence-band top from r²SCAN to HSE06.", "At a charge of 0, it has 6 Sr at 3.07 Å, where S had 6 Sr at 3.02 Å. At a charge of +1 the defect has the localised hole. It is shared by two Se, which close from 4.28 to 3.92 Å and hold 38% and 34% of its orbital.", "These energies put the crystal 4 meV per atom above its competing phases of other formulas, which is within the functional's error, so it is taken as level with them, which narrows the chemical potentials' range or fixes them.", "These further numbers aren't settled. The distortion that traps the hole costs 0.62 eV, so that its light would peak at 2.69 eV.", "With the Fermi level at the valence-band top, the formation energy is 1.19 eV at a charge of +2. By these runs that charge is never stable, and in a larger cell the defect may not keep it.", "With the Fermi level less than 0.02 eV above the valence-band top its energy is below zero, so it would form until it had pushed the Fermi level back.", "The level (+1/0) lies so near the valence-band top that the charge +1 may not be stable. An electron that might trap itself beside it wasn't sought. Only the nearest neighbours are listed, so longer bonds may be left out. HSE06 often makes so wide a gap too narrow, by a few tenths of an eV or, in the widest, by over 2 eV, so levels may lie further from one edge or both than is given, and one just inside the true gap may be missed. The edges' error also passes into the formation energies of charged states, and of those with a shallow or localised carrier."]}, "run_times": {"this_property": ["Our DFT code, r²SCAN single point, 2 runs (12 atoms): 9 s (3×3×3 k-mesh) and 21 s (5×5×5 k-mesh) on 4 vCPUs (AMD EPYC).", "Our DFT code, r²SCAN single point with band energies (12 atoms, 3×3×3 k-mesh, bands at 77 k-points): 9 s on 16 vCPUs (AMD EPYC).", "Our DFT code, r²SCAN single point with band energies, 2 runs (12 atoms, 3×3×3 k-mesh): 11 s (bands at 17 k-points) and 13 s (bands at 18 k-points) on 4 vCPUs (AMD EPYC).", "Our DFT code, HSE06 single point with band energies, 2 runs (12 atoms, 3×3×3 k-mesh): 45 s (bands at 3 k-points) and 54 s (bands at 1 k-point) on 16 vCPUs (AMD EPYC).", "Our DFT code, r²SCAN single point with band energies (12 atoms, 4×4×4 k-mesh, bands at 4 k-points): 11 s on 4 vCPUs (AMD EPYC).", "Our DFT code, r²SCAN DFPT Γ-point phonons, permittivity and Born charges with their ground state (12 atoms, 3×3×3 k-mesh, further k-points of its own for the field's response): 36 s on 16 vCPUs (AMD EPYC).", "pydefect, finite-size charge corrections, 20 runs: 2 s each on 4 vCPUs (Intel Xeon), summing to 40 s.", "Its runs, timed or not, include those on the perfect crystal, and any on an element, but not those behind its hull of competing phases."]}}